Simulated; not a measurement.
{"formula": "Cs4UO2(CO3)3", "space_group": "C2/c", "property": "orbital make-up of the electronic states", "method": {"name": "r²SCAN, with Löwdin's projections of the states", "program": "our DFT code", "known_error": "In our tests on 61 crystals, our DFT code and VASP agreed within 0.05 eV on a centre and 1 point on a share nine times in ten, but another choice of orbitals often changes a share by 10 to 60% of itself, and typically moves a centre by 0.1 eV, or by 0.3 for an early metal's d and 0.7 for a metal's p."}, "notes": ["Our DFT code projects the states on free atoms' orbitals, made orthogonal by Löwdin's method, and our own script averages over energy, so counts and shares are approximate.", "A shell's centre is the mean energy of the middle 80% of its filled states, over all its element's atoms, and its marks are the means around their 10% and 90% points. Its count includes its share of the bonds, so a formally empty shell has one too.", "What a shell has below the lowest energy that is counted, as in the 2s bands of N, O and F, is left out, so its count can be short.", "Energies are from the valence-band top, and states are counted down to −12 eV, or −17 for Cs 5p. A shell may have gaps between its marks, so its centre is a mean and needn't be a level. Weight in a distant band can pull a mark far out, and the centre too.", "In reality the 5f states of U are much changed by spin–orbit coupling and by correlation, which are left out, so their figures are only a rough guide.", "The shares of the highest filled and the lowest empty state are means over any states that are degenerate with them. Those within 0.3 eV can differ, since a flatter band nearby can outweigh that state.", "The rest of the states lies in shells that aren't named, such as most elements' outer s, or in no orbital, as between the atoms. Most metals' empty p shells aren't projected on, so their neighbours' counts and shares take in part of that weight.", "The empty d shell of Cs isn't projected on, so the other atoms' shares take in part of that weight.", "The d shell of U is wide enough to take in part of the neighbours' states, so its weight in the filled states can be too high.", "These states are calculated without spin–orbit coupling, which would split Cs 5p.", "The remaining notes are on the crystal's structure and ground state.", "Where empty 5f levels set the gap, that in r²SCAN can be far narrower than a hybrid functional's, and we haven't tested it against measurement.", "With spin–orbit coupling a gap in r²SCAN is usually too narrow, so it needn't be nearer the real one than the gap without."], "structure": {"cell": {"a": 11.592, "b": 9.636, "c": 12.979, "beta": 93.67}, "sites": [["Cs", "8f", 0.1073, 0.1727, 0.0394], ["Cs", "8f", 0.1855, 0.3325, 0.3461], ["U", "4e", 0, 0.685, 0.25], ["C", "4e", 0, 0.9847, 0.25], ["C", "8f", 0.1151, 0.4609, 0.5933], ["O", "4e", 0, 0.115, 0.25], ["O", "8f", 0.038, 0.0888, 0.6747], ["O", "8f", 0.0579, 0.4742, 0.1622], ["O", "8f", 0.0923, 0.3282, 0.5865], ["O", "8f", 0.1435, 0.3152, 0.8158], ["O", "8f", 0.1877, 0.4808, 0.0407]], "relaxed_in": "r²SCAN", "starting_structure": "a calculated one from the Materials Project"}, "values": {"filled_shells": {"Cs 5p": {"electrons_per_atom": 5.9, "centre_eV": -6.24, "lower_mark_eV": -6.9, "upper_mark_eV": -5.2}, "U 6d": {"electrons_per_atom": 1.7, "centre_eV": -3.55, "lower_mark_eV": -6.4, "upper_mark_eV": -1.3}, "U 5f": {"electrons_per_atom": 2.5, "centre_eV": -1.68, "lower_mark_eV": -3.2, "upper_mark_eV": -0.4}, "C 2p": {"electrons_per_atom": 1.4, "centre_eV": -5.27, "lower_mark_eV": -6.4, "upper_mark_eV": -4.6}, "O 2p": {"electrons_per_atom": 4.7, "centre_eV": -2.47, "lower_mark_eV": -6.2, "upper_mark_eV": -0.4}}, "shares_within_0.3_eV_of_the_valence_band_top_percent": {"O 2p": 91, "U 5f": 4, "U 6d": 2, "the rest": 3}, "shares_within_0.3_eV_of_the_conduction_band_bottom_percent": {"U 5f": 97, "O 2p": 3, "the rest": 1}, "shares_of_the_highest_filled_state_percent": {"O 2p": 93, "U 6d": 2, "U 5f": 1, "the rest": 4}, "shares_of_the_lowest_empty_state_percent": {"U 5f": 96, "O 2p": 3, "the rest": 1}}, "ground_state": {"method": "r²SCAN", "program": "our DFT code", "energy_above_hull_meV_per_atom": 0, "magnetic_order": "none"}, "notes_on_the_results": {"notes": ["The highest energy at which Cs 5p holds most of the states is −5.77 eV, with no empty range between that and the next filled states."]}, "run_times": {"this_property": ["Our DFT code, r²SCAN single point with density of states (38 atoms, 48 k-points, 320-point k-mesh for the density of states): 1.9 min on 16 vCPUs (AMD EPYC)."]}}